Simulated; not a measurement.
{"property": "hyperfine couplings of a paramagnetic defect, as ESR and ENDOR would see them", "host": "wurtzite AlN", "formula": "AlN", "defect": "Cl on a site of N", "symbol": "Cl_N", "charge": -1, "spin_S": "1/2", "method": "Every coupling is calculated by DFT, and not measured, in the plane-wave PAW program VASP 6.6.1 (a patched build), with the tensors as in Szász, Hornos, Marsman and Gali (Phys. Rev. B 88, 075202). Each is under its method's name: the screened hybrid HSE06; DD-PBE0, an unscreened hybrid with a share of 1/ε∞ = 0.236 of exact exchange (with ε∞ from r²SCAN in our DFT code); the meta-GGA r²SCAN; or the GGA PBEsol. With less exact exchange a trapped carrier tends to spread further. The cell has 160 sites, on r²SCAN's lattice from our DFT code, with the Γ point alone, a cutoff of 400 eV and the PAW files Al_GW, Cl_GW and N. The starting structure and the spin came from an earlier search over sites, shapes and spins, in r²SCAN and HSE06 in our DFT code. HSE06 relaxed it at that spin, aiming at forces under 0.05 eV/Å. Each method was then made self-consistent at that one structure and spin, from HSE06's orbitals. To show the one k-point's error, which is probably smaller in the hybrids, PBEsol was also run on a 2×2×2 Monkhorst–Pack mesh. The contact term includes VASP's perturbative term for the core's polarisation at N, which VASP finds with a GGA's potential in every method. It leaves out the frozen core's polarisation at Al and Cl. The calculation is scalar-relativistic, with no spin–orbit coupling, and so has no g shift and no orbital term. It has no vibrations either. Nuclear spins, moments and abundances are from EasySpin's table, after Stone (IAEA INDC(NDS)-0658 and 0650).", "lab_check": "For nuclei other than transition-metal guests' own, the method passed its check against 73 measured couplings of 45 centres: HSE06's median error in a coupling's size was 7%, with 65 within 30%. DD-PBE0's was 7%, r²SCAN's 10% and PBEsol's 19%. HSE06's median error in 16 measured quadrupole couplings' sizes was 8%, and 58 of 71 centres had the point group of their source's model. Signs weren't checked, and many of the measured values were read from abstracts or from others' tables. Another 8 measured centres have no finished calculation.", "known_error": "In tests in HSE06 on a few centres, the largest coupling of the atom with the most spin changed by up to 7% in a cell twice as large (5 centres, in SiC, AlN, Si₃N₄ and HfO₂), by up to 3% with a higher cutoff and finer grids (9 centres), and by under 1% when relaxed further (10). In the first two of those tests, weaker couplings changed by up to 11% and 6%. All of those were at the Γ point. For five more centres in smaller cells of InGaZnO₄, In₂O₃ and ZnO, three of them at a mean-value point, the higher cutoff and finer grids changed none by over 4%. In narrower gaps the spin reaches further, and the errors are larger: for Se⁺ in Si, in PBEsol, 512 sites on a mesh changed the nearest Si's coupling by about 20%, and a weaker one by over a factor of two. Each PAW file was tested on a few small radicals or free ions, against all-electron X2C in PySCF in the same functional, with the coupling's operator by our own code. Each isotope below has VASP's error in a for the worst test with s-like spin, and for the worst with pure p or d spin, whose a comes from polarisation alone, where there was such a test. Those errors are percentages of the all-electron HSE06 value, and a positive one lies on the side away from zero. With p or d spin, much of r²SCAN's and PBEsol's difference from HSE06 in a is this error in the core's treatment, so b and the atoms' spins compare the functionals more fairly. The field gradients weren't tested in that way. Quadrupole couplings of B, Zn, Ga, Ge and In may be somewhat off. Searching 47 defects again, with three times the random moves, found a state that was over 0.1 eV lower at 5 of their 154 stable charges (3%), all in oxides.", "definitions": "Couplings are for H = S·A·I, with the state's whole spin S, and include the sign of the isotope's magnetic moment. The isotropic part a is the contact term. The axial part b is half of the dipolar principal value of largest size, so an axial tensor has a + 2b along its axis and a − b across it. At g = 2, 28.0 MHz splits a line by 1 mT. Vzz is the electric field gradient's principal value of largest size, and η is |Vxx − Vyy|/|Vzz|. In the methods other than HSE06, b and Vzz are from the principal values whose axes lie nearest to HSE06's. An atom's spin is the net spin, in electrons, of all the space that is nearer to it than to any other atom, so a vacancy's is shared among its neighbours. The parts by angular momentum are those within its PAW sphere, which misses much of a diffuse orbital and can take in some of a neighbour's. Places are in Å from the defect's middle. They and the axes are in the Cartesian frame of the primitive cell below. A small v is a vacancy.", "notes": ["The quadrupole coupling of Al may be somewhat too small, through its PAW file."], "structure_in_HSE06": {"in_words": "One Cl lies 0.74 Å from a 4-fold site of N, with 4 Al at 2.10 to 2.36 Å. Of the host's other atoms, these have drawn together: N–Al from 3.08 to 2.07 Å.", "atoms_as_element_x_y_z_spin": ["Cl 0.00 0.00 0.00 0.07", "Al -0.02 0.01 -2.10 0.00", "Al -1.47 0.84 1.57 0.24", "Al -0.13 -1.76 1.56 0.14", "Al 1.46 0.98 1.56 0.14"]}, "spin_on_all_atoms_by_element": {"HSE06": {"Al": 0.67, "Cl": 0.07, "N": 0.26}, "DD-PBE0": {"Al": 0.67, "Cl": 0.07, "N": 0.26}, "r²SCAN": {"Al": 0.66, "Cl": 0.07, "N": 0.27}, "PBEsol": {"Al": 0.66, "Cl": 0.07, "N": 0.27}, "PBEsol on the mesh": {"Al": 0.66, "Cl": 0.07, "N": 0.27}}, "isotopes": {"³⁵Cl": {"I": "3/2", "γ/2π_MHz/T": 4.177, "Q_barn": -0.0817, "natural_abundance_percent": 75.78, "tests_on_radicals": {"with s-like spin": {"all_electron_a_in_HSE06_MHz": 75.1, "VASP's_error_percent": {"HSE06": 2, "r²SCAN": -10, "PBEsol": 9}}, "with pure p spin": {"all_electron_a_in_HSE06_MHz": -17.0, "VASP's_error_percent": {"HSE06": -28, "r²SCAN": 82, "PBEsol": -97}}, "VASP's_error_in_b_in_HSE06_percent": 0}}, "²⁷Al": {"I": "5/2", "γ/2π_MHz/T": 11.103, "Q_barn": 0.1466, "natural_abundance_percent": 100.0, "tests_on_radicals": {"with s-like spin": {"all_electron_a_in_HSE06_MHz": 640, "VASP's_error_percent": {"HSE06": -1, "r²SCAN": -5, "PBEsol": 0}}, "with pure p spin": {"all_electron_a_in_HSE06_MHz": -118, "VASP's_error_percent": {"HSE06": 4, "r²SCAN": 11, "PBEsol": -4}}, "VASP's_error_in_b_in_HSE06_percent": 0}}, "¹⁴N": {"I": "1", "γ/2π_MHz/T": 3.078, "Q_barn": 0.02044, "natural_abundance_percent": 99.632, "tests_on_radicals": {"with s-like spin": {"all_electron_a_in_HSE06_MHz": 127, "VASP's_error_percent": {"HSE06": 2, "r²SCAN": 13, "PBEsol": 5}}, "with pure p spin": {"all_electron_a_in_HSE06_MHz": 26.2, "VASP's_error_percent": {"HSE06": 6, "r²SCAN": 67, "PBEsol": 22}}, "VASP's_error_in_b_in_HSE06_percent": 3}}}, "about_the_shells": "No symmetry was imposed on the runs. The approximate point group has those of the crystal's operations that keep the nearby atoms within 0.07 Å (0.2 Å in a flexible network, if its bonds match), and the main spins and their couplings within 15%, in HSE06 or on a mesh if one was run. Spins and tensors are averaged over it, since the supercell and its k-point often have less symmetry than the defect. Where they split like nuclei by more than that, the group found is too low. A shell is the nuclei of one element that lie about as far from the defect's middle and whose principal values match within about 5% of the largest, by symmetry or by chance. Its values are their mean, and its place, neighbours and axis are those of one of them. Only the defect's own atoms, those with the most spin and the most strongly coupled are given, and none that lies nearly as close to the defect's image in the next cell. The values are for one frozen structure, whose spin can be gathered on fewer atoms than ESR finds. A real centre that hops or tunnels between like distortions shows their average, and one on another of the host's sites may differ.", "approximate_point_group": "Cs", "shells": [{"nucleus": "³⁵Cl", "count": 1, "role": "the defect's own", "place_Å": "0.00 0.00 0.00", "from_the_nearest_atom_with_the_most_spin_Å": 2.31, "neighbours": "4 Al at 2.10 to 2.36 Å", "spin_on_each_atom": {"HSE06": 0.071, "DD-PBE0": 0.071, "r²SCAN": 0.07, "PBEsol": 0.072, "PBEsol on the mesh": 0.074}, "spin_in_its_sphere_in_HSE06": {"p": 0.023, "d": 0.017}, "isotropic_a_MHz": {"HSE06": -0.54, "DD-PBE0": -0.91, "r²SCAN": 4.04, "PBEsol": -2.14, "PBEsol on the mesh": -1.62}, "axial_b_MHz": {"HSE06": 6.56, "DD-PBE0": 6.57, "r²SCAN": 6.21, "PBEsol": 6.07, "PBEsol on the mesh": 6.4}, "principal_values_in_HSE06_MHz": [12.6, -12.4, -1.77], "quadrupole_coupling_eQVzz/h_MHz": {"PBEsol": -1.77, "PBEsol on the mesh": -2.52}, "η_in_HSE06": 0.99}, {"nucleus": "²⁷Al", "count": 2, "place_Å": "1.46 0.98 1.56", "from_the_nearest_atom_with_the_most_spin_Å": 2.94, "neighbours": "3 N at 1.88 to 1.97 Å and 1 Cl at 2.36 Å", "spin_on_each_atom": {"HSE06": 0.141, "DD-PBE0": 0.141, "r²SCAN": 0.132, "PBEsol": 0.138, "PBEsol on the mesh": 0.138}, "spin_in_its_sphere_in_HSE06": {"s": 0.024, "p": 0.032, "d": 0.007}, "isotropic_a_MHz": {"HSE06": 218, "DD-PBE0": 218, "r²SCAN": 199, "PBEsol": 215, "PBEsol on the mesh": 224}, "axial_b_MHz": {"HSE06": 16.9, "DD-PBE0": 16.9, "r²SCAN": 17.8, "PBEsol": 14.3, "PBEsol on the mesh": 14.2}, "principal_values_in_HSE06_MHz": [252, 205, 198], "axis_of_b_in_HSE06": "0.99 -0.11 -0.04", "quadrupole_coupling_eQVzz/h_MHz": {"HSE06": 8.1, "DD-PBE0": 8.09, "r²SCAN": 7.91, "PBEsol": 7.64, "PBEsol on the mesh": 7.52}, "η_in_HSE06": 0.88}, {"nucleus": "²⁷Al", "count": 1, "role": "the one with the most spin in HSE06", "place_Å": "-1.47 0.84 1.57", "neighbours": "3 N at 1.89 to 1.99 Å and 1 Cl at 2.31 Å", "spin_on_each_atom": {"HSE06": 0.235, "DD-PBE0": 0.234, "r²SCAN": 0.259, "PBEsol": 0.192, "PBEsol on the mesh": 0.192}, "spin_in_its_sphere_in_HSE06": {"s": 0.008, "p": 0.041, "d": 0.022}, "isotropic_a_MHz": {"HSE06": 69.6, "DD-PBE0": 69.1, "r²SCAN": 108, "PBEsol": 41.6, "PBEsol on the mesh": 44.0}, "axial_b_MHz": {"HSE06": 11.2, "DD-PBE0": 11.2, "r²SCAN": 10.6, "PBEsol": 11.0, "PBEsol on the mesh": 11.1}, "principal_values_in_HSE06_MHz": [91.9, 65.8, 51.0], "axis_of_b_in_HSE06": "0.50 0.87 0.00", "quadrupole_coupling_eQVzz/h_MHz": {"HSE06": 6.25, "DD-PBE0": 6.26, "r²SCAN": 6.34, "PBEsol": 6.09, "PBEsol on the mesh": 5.92}, "η_in_HSE06": 0.82}, {"nucleus": "²⁷Al", "count": 1, "place_Å": "-0.03 0.01 3.68", "from_the_nearest_atom_with_the_most_spin_Å": 2.69, "neighbours": "4 N at 1.92 to 2.03 Å", "spin_on_each_atom": {"HSE06": -0.008, "DD-PBE0": -0.007, "r²SCAN": -0.017, "PBEsol": 0.005, "PBEsol on the mesh": 0.004}, "spin_in_its_sphere_in_HSE06": {"s": -0.003, "p": -0.007}, "isotropic_a_MHz": {"HSE06": -27.7, "DD-PBE0": -27.1, "r²SCAN": -32.1, "PBEsol": -17.3, "PBEsol on the mesh": -17.5}, "axial_b_MHz": {"HSE06": -2.45, "DD-PBE0": -2.4, "r²SCAN": -3.05, "PBEsol": -1.14, "PBEsol on the mesh": -1.25}, "principal_values_in_HSE06_MHz": [-32.6, -25.5, -24.9], "axis_of_b_in_HSE06": "-0.16 0.09 0.98", "quadrupole_coupling_eQVzz/h_MHz": {"HSE06": -2.07, "DD-PBE0": -2.07, "r²SCAN": -1.82, "PBEsol": -1.93, "PBEsol on the mesh": -1.73}, "η_in_HSE06": 0.97}, {"nucleus": "²⁷Al", "count": 4, "place_Å": "3.13 0.00 3.89", "from_the_nearest_atom_with_the_most_spin_Å": 5.22, "neighbours": "4 N at 1.83 to 1.90 Å", "spin_on_each_atom": {"HSE06": 0.005, "DD-PBE0": 0.005, "r²SCAN": 0.005, "PBEsol": 0.005, "PBEsol on the mesh": 0.005}, "spin_in_its_sphere_in_HSE06": {"s": 0.002, "p": 0.002}, "isotropic_a_MHz": {"HSE06": 18.4, "DD-PBE0": 18.5, "r²SCAN": 19.7, "PBEsol": 19.3, "PBEsol on the mesh": 16.0}, "axial_b_MHz": {"HSE06": 0.92, "DD-PBE0": 0.92, "r²SCAN": 1.0, "PBEsol": 0.81, "PBEsol on the mesh": 0.89}, "principal_values_in_HSE06_MHz": [20.3, 17.7, 17.3], "axis_of_b_in_HSE06": "0.78 -0.63 0.01", "quadrupole_coupling_eQVzz/h_MHz": {"HSE06": -3.75, "DD-PBE0": -3.75, "r²SCAN": -3.61, "PBEsol": -3.51, "PBEsol on the mesh": -3.6}, "η_in_HSE06": 0.41}, {"nucleus": "¹⁴N", "count": 2, "place_Å": "-1.56 -2.71 0.71", "from_the_nearest_atom_with_the_most_spin_Å": 3.65, "neighbours": "4 Al at 1.87 to 1.92 Å", "spin_on_each_atom": {"HSE06": 0.032, "DD-PBE0": 0.031, "r²SCAN": 0.034, "PBEsol": 0.029, "PBEsol on the mesh": 0.029}, "spin_in_its_sphere_in_HSE06": {"s": 0.004, "p": 0.013}, "isotropic_a_MHz": {"HSE06": 14.2, "DD-PBE0": 14.2, "r²SCAN": 16.2, "PBEsol": 12.7, "PBEsol on the mesh": 13.0}, "core's_part_of_a_in_HSE06_MHz": -0.8, "axial_b_MHz": {"HSE06": 1.17, "DD-PBE0": 1.17, "r²SCAN": 1.3, "PBEsol": 1.03, "PBEsol on the mesh": 1.03}, "principal_values_in_HSE06_MHz": [16.6, 13.1, 13.1], "axis_of_b_in_HSE06": "0.20 0.80 0.57", "quadrupole_coupling_eQVzz/h_MHz": {"HSE06": 0.29, "DD-PBE0": 0.29, "r²SCAN": 0.29, "PBEsol": 0.28, "PBEsol on the mesh": 0.25}, "η_in_HSE06": 0.68}, {"nucleus": "¹⁴N", "count": 2, "place_Å": "-3.09 0.05 0.74", "from_the_nearest_atom_with_the_most_spin_Å": 1.99, "neighbours": "4 Al at 1.88 to 1.99 Å", "spin_on_each_atom": {"HSE06": 0.029, "DD-PBE0": 0.029, "r²SCAN": 0.031, "PBEsol": 0.026, "PBEsol on the mesh": 0.025}, "spin_in_its_sphere_in_HSE06": {"s": 0.004, "p": 0.012}, "isotropic_a_MHz": {"HSE06": 13.4, "DD-PBE0": 13.4, "r²SCAN": 15.5, "PBEsol": 11.5, "PBEsol on the mesh": 11.4}, "core's_part_of_a_in_HSE06_MHz": -0.68, "axial_b_MHz": {"HSE06": 1.02, "DD-PBE0": 1.02, "r²SCAN": 1.15, "PBEsol": 0.9, "PBEsol on the mesh": 0.86}, "principal_values_in_HSE06_MHz": [15.5, 12.4, 12.4], "axis_of_b_in_HSE06": "0.78 -0.18 0.60", "quadrupole_coupling_eQVzz/h_MHz": {"HSE06": -0.33, "DD-PBE0": -0.33, "r²SCAN": -0.34, "PBEsol": -0.34, "PBEsol on the mesh": -0.33}, "η_in_HSE06": 0.55}, {"nucleus": "²⁷Al", "count": 2, "place_Å": "-4.68 -2.65 3.77", "from_the_nearest_atom_with_the_most_spin_Å": 5.22, "neighbours": "4 N at 1.87 to 1.90 Å", "spin_on_each_atom": {"HSE06": 0.003, "DD-PBE0": 0.003, "r²SCAN": 0.003, "PBEsol": 0.003, "PBEsol on the mesh": 0.003}, "spin_in_its_sphere_in_HSE06": {"s": 0.001, "p": 0.001}, "isotropic_a_MHz": {"HSE06": 11.1, "DD-PBE0": 11.1, "r²SCAN": 11.9, "PBEsol": 13.2, "PBEsol on the mesh": 10.7}, "axial_b_MHz": {"HSE06": 0.48, "DD-PBE0": 0.48, "r²SCAN": 0.53, "PBEsol": 0.44, "PBEsol on the mesh": 0.45}, "principal_values_in_HSE06_MHz": [12.1, 10.7, 10.6], "axis_of_b_in_HSE06": "0.82 0.57 -0.11", "quadrupole_coupling_eQVzz/h_MHz": {"HSE06": -2.46, "DD-PBE0": -2.47, "r²SCAN": -2.4, "PBEsol": -2.32, "PBEsol on the mesh": -2.32}, "η_in_HSE06": 0.93}], "agreement_between_methods": {"about": "Each is against HSE06. The overlap is 1 − Σ|s − s′|/Σ(|s| + |s′|) over all atoms, and is 1 where their spins are the same. The counts and the mean are over the shells above that have a principal value of 5 MHz or more in HSE06, and the mean is of the changes' sizes, in the principal value whose axis lies nearest to that of HSE06's largest. DD-PBE0 has nearly HSE06's share of exact exchange in this host, so their agreement is little test.", "DD-PBE0": {"overlap_of_the_atoms'_spins": 1.0, "shells_with_the_same_sign_of_a": "8 of 8", "same_strongest_shell": true, "mean_change_in_the_largest_principal_value_percent": 1}, "r²SCAN": {"overlap_of_the_atoms'_spins": 0.95, "shells_with_the_same_sign_of_a": "7 of 8", "same_strongest_shell": true, "mean_change_in_the_largest_principal_value_percent": 17}, "PBEsol": {"overlap_of_the_atoms'_spins": 0.93, "shells_with_the_same_sign_of_a": "8 of 8", "same_strongest_shell": true, "mean_change_in_the_largest_principal_value_percent": 18}}, "host_crystal": {"space_group": "P6_3mc", "primitive_cell_Å": ["3.1071 0.0000 0.0000", "-1.5536 2.6908 0.0000", "0.0000 0.0000 4.9789"], "supercell_matrix": [[-4, 0, 0], [1, -2, 2], [2, 5, 0]], "nearest_image_Å": 12.4}, "run_times": ["a rough start in PBEsol or PBEsol+U, an HSE06 relaxation, and the couplings in HSE06 and then in the three other methods, and in PBEsol on a mesh, in VASP (160 atoms): 3,814 s on 16 vCPUs (AMD EPYC)."]}